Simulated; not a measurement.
{"formula": "LaCuOTe", "space_group": "P4/nmm", "property": "infrared spectrum", "method": {"name": "r²SCAN, from the harmonic vibrations at Γ and the Born charges", "program": "dft", "known_error": "In our tests of r²SCAN on 200 measured infrared and Raman lines of 41 crystals, half of the frequencies were within 1.6% and nine in ten within 7%, soft ones worst, but no intensity was compared with a measurement."}, "notes": ["By symmetry, the optical modes are 2A1g + 2B1g + 4Eg, seen in Raman spectra alone; and 3A2u + 3Eu, seen in infrared spectra alone.", "The lines are at their harmonic, transverse frequencies. Stability away from Γ wasn't calculated. Intensities are areas, averaged over directions and for a mole of the formula as it's written. A relative one has the largest as 100, and is null where symmetry forbids the line. Brackets give the direction of the field that is absorbed. Only the main shares of the kinetic energy are given. A line with no motion named may still stretch bonds.", "The values leave out spin–orbit coupling.", "The remaining notes are on the crystal's structure and ground state.", "r²SCAN puts Cu's and Ag's filled d levels too high, so such a compound's gap is typically 0.6 to 1.1 eV too narrow, and can close.", "With spin–orbit coupling a gap in r²SCAN is usually too narrow, so it needn't be nearer the real one than the gap without."], "caution": "Some of these results are doubtful; see the notes after them.", "values": {"infrared_active_lines": 6, "strongest_line_cm-1": 280, "its_intensity_km_per_mol": 1520, "total_intensity_km_per_mol": 2877, "highest_polar_longitudinal_frequency_cm-1": 511, "lines": [{"frequency_cm-1": 18, "symmetry": "Eg", "relative_intensity": null, "raman_active": true, "kinetic_energy": "Cu 59%, Te 40%"}, {"frequency_cm-1": 63, "symmetry": "Eu (⊥ c)", "relative_intensity": 2, "raman_active": false, "kinetic_energy": "La 48%, Cu 34%"}, {"frequency_cm-1": 77, "symmetry": "A2u (∥ c)", "relative_intensity": 3, "raman_active": false, "kinetic_energy": "La 53%, Te 24%, Cu 20%"}, {"frequency_cm-1": 105, "symmetry": "B1g", "relative_intensity": null, "raman_active": true, "kinetic_energy": "Cu 100%"}, {"frequency_cm-1": 119, "symmetry": "Eg", "relative_intensity": null, "raman_active": true, "kinetic_energy": "La 85%"}, {"frequency_cm-1": 119, "symmetry": "Eu (⊥ c)", "relative_intensity": 11, "raman_active": false, "kinetic_energy": "Te 48%, Cu 48%"}, {"frequency_cm-1": 138, "symmetry": "A1g", "relative_intensity": null, "raman_active": true, "kinetic_energy": "Te 94%"}, {"frequency_cm-1": 138, "symmetry": "Eg", "relative_intensity": null, "raman_active": true, "kinetic_energy": "Te 56%, Cu 31%"}, {"frequency_cm-1": 141, "symmetry": "A2u (∥ c)", "relative_intensity": 5, "raman_active": false, "kinetic_energy": "Cu 61%, Te 38%"}, {"frequency_cm-1": 182, "symmetry": "A1g", "relative_intensity": null, "raman_active": true, "kinetic_energy": "La 94%"}, {"frequency_cm-1": 280, "symmetry": "Eu (⊥ c)", "relative_intensity": 100, "raman_active": false, "kinetic_energy": "O 91%", "motion": "stretches La–O"}, {"frequency_cm-1": 294, "symmetry": "B1g", "relative_intensity": null, "raman_active": true, "kinetic_energy": "O 100%", "motion": "stretches La–O"}, {"frequency_cm-1": 400, "symmetry": "Eg", "relative_intensity": null, "raman_active": true, "kinetic_energy": "O 100%", "motion": "stretches La–O"}, {"frequency_cm-1": 409, "symmetry": "A2u (∥ c)", "relative_intensity": 69, "raman_active": false, "kinetic_energy": "O 92%", "motion": "stretches La–O"}]}, "structure": {"origin_choice": 2, "cell": {"a": 4.178, "c": 9.376}, "sites": [["La", "2c", 0.25, 0.25, 0.3737], ["Cu", "2a", 0.75, 0.25, 0], ["O", "2b", 0.75, 0.25, 0.5], ["Te", "2c", 0.25, 0.25, 0.8266]], "relaxed_in": "r²SCAN", "starting_structure": "a calculated one from the Materials Project"}, "ground_state": {"method": "r²SCAN", "program": "dft", "energy_above_hull_meV_per_atom": 9, "magnetic_order": "none"}, "notes_on_the_results": {"notes": ["The Born charges, as means over directions and each element's atoms, are 4.84 for La, 0.82 for Cu, −3.48 for O and −2.18 for Te.", "The lowest vibration at Γ, at 18 cm⁻¹, is too near zero to tell whether the crystal would distort."]}, "run_times": {"this_property": ["r²SCAN DFPT Γ-point phonons, permittivity and Born charges with their ground state (8 atoms, 128 k-points, 432-point k-mesh for the density and further k-points of its own for the field's response): 53 s on 16 vCPUs (AMD EPYC)."]}}